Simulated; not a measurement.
{"formula": "Li3YU2Te6", "space_group": "C2/m", "property": "effective masses", "method": {"name": "r²SCAN+rVV10 without spin–orbit coupling or phonons, as the bare bands' conductivity masses, averaged over each edge's carriers at 300 K", "program": "The DFT code and BoltzTraP2 26.3.1", "known_error": "We have no test on magnets or on bands as narrow as its holes', whose masses depend strongly on the functional, and whose real carriers often hop as small polarons."}, "notes": ["A carrier's mass is the harmonic mean over directions.", "The distance to the next band is the least at one k-point, among the states within 0.1 eV of the edge.", "The masses are averaged over magnetic domains.", "The moments are held in their order, which a real crystal may have lost at 300 K. Another order, even of nearly the same energy, can halve or double a heavy mass.", "In reality an actinide's 5f bands are much changed by spin–orbit coupling and by correlation, which are left out, so the figures for any edge that is made of them are only a rough guide.", "The remaining notes are on the crystal's structure and ground state.", "A partly filled 5f shell has several states in r²SCAN, and a calculation can end in one that is up to 0.1 eV per atom above the lowest, with another gap and another ranking of the magnetic orders.", "The ground state's moments on uranium are the spins alone, without the orbital moments that spin–orbit coupling brings. The real moments on uranium, and their order, may be quite different, or they may vanish.", "The ground state's band edges weren't searched for again with spin–orbit coupling, so its gap with that may be too wide. The ground state's two gaps alone don't show whether spin–orbit coupling has inverted the bands.", "With spin–orbit coupling a gap in r²SCAN+rVV10 is usually too narrow, unless the bands are inverted, so it needn't be nearer the real one than the gap without.", "r²SCAN+rVV10 can choose the wrong magnetic order, or give one to a crystal that really has none."], "caution": "Some of these results are doubtful; see the notes after them.", "values": {"electron_mass_mₑ": 0.38, "electron_masses_by_direction_mₑ": {"along b": 0.32, "at 5° from the normal to the bc plane": 0.36, "at 5° from c": 0.5}, "electron_density_of_states_mass_mₑ": 0.85, "effective_density_of_conduction_states_at_300_K_per_cm3": 2e+19, "distance_to_the_next_conduction_band_of_its_spin_eV": 0.0, "hole_mass_mₑ": 12, "hole_masses_by_direction_mₑ": {"along b": 9.6, "at 9° from a": 9.9, "at 9° from the normal to the ab plane": 23}, "hole_density_of_states_mass_mₑ": 13, "effective_density_of_valence_states_at_300_K_per_cm3": 1.1e+21, "distance_to_the_next_valence_band_of_its_spin_eV": 0.0}, "structure": {"cell": {"a": 7.589, "b": 13.145, "c": 7.503, "beta": 109.7}, "sites": [["Li", "2a", 0, 0, 0], ["Li", "4g", 0, 0.3333, 0], ["Y", "2d", 0, 0.5, 0.5], ["U", "4h", 0, 0.1669, 0.5], ["Te", "4i", 0.2597, 0, 0.7594], ["Te", "8j", 0.2497, 0.1633, 0.2393]], "relaxed_in": "r²SCAN+rVV10", "starting_structure": "a calculated one from the Alexandria database"}, "ground_state": {"method": "r²SCAN+rVV10", "program": "dft", "energy_above_hull_meV_per_atom": 18, "magnetic_order": "antiferromagnetic"}, "notes_on_the_results": {"notes": ["Spin–orbit coupling, which is left out, takes much of r²SCAN+rVV10's gap, so the real masses may be far from these, and even several times lighter.", "The gap of these bands, 0.27 eV, is well under HSE06's, 0.95, so their edges may be other states than the real ones, or have other shapes.", "The magnetic cell is twice as large as the crystal's primitive cell. That folds the bands, so the next band can be the same one, brought from another wavevector.", "A check of the slopes at some points suggests that the interpolation makes the holes about 14% too heavy.", "The remaining notes are on the crystal's structure and ground state.", "In r²SCAN+rVV10, a gap as narrow as this crystal's is often half the real one, or less."]}, "run_times": {"this_property": ["r²SCAN+rVV10 single point with band energies, 7 runs (24 atoms, 144 k-points, spin-polarised): from 2.5 min (bands at 46 k-points) to 13 min (bands at 292 k-points) on 16 vCPUs, summing to 56 min.", "BoltzTraP2, band interpolation and Boltzmann transport (24 atoms, 18 bands, 665 irreducible k-points): 33 s on 4 vCPUs (AMD EPYC).", "Together these used 15 vCPU-hours."]}}